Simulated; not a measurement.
{"formula": "Lu5Ge3", "space_group": "P6_3/mcm", "property": "relaxed structure and ground state", "method": {"name": "LAK", "program": "VASP 6.6.1", "in_general": "The crystal is relaxed with density functional theory in VASP, a plane-wave PAW code, using LAK, a meta-GGA functional, with spin. DFT starts from a learned potential's guess (PET-MAD or PET-OMat) where that lies near the starting structure, and from the starting structure too where the guess goes far. A few collinear magnetic orders are tried wherever a moment survives, and the relaxation keeps the starting symmetry unless such an order lowers it. All this is at 0 K, for perfectly ordered crystals, without zero-point energy, spin–orbit coupling, a Hubbard U or long-range dispersion forces. VASP gives the energies, forces and stresses, and our own optimiser moves the atoms and the cell, with the stress corrected for the finite cutoff."}, "structure": {"cell": {"a": 8.325, "c": 6.241}, "sites": [["Lu", "4d", "1/3", "2/3", 0], ["Lu", "6g", 0.2411, 0, 0.25], ["Ge", "6g", 0.6057, 0, 0.25]], "relaxed_in": "LAK", "starting_structure": "a calculated one from the Materials Project", "before_relaxation": {"space_group": "P6_3/mcm", "cell": {"a": 8.233, "c": 6.204}, "sites": [["Lu", "4d", "1/3", "2/3", 0], ["Lu", "6g", 0.2412, 0, 0.25], ["Ge", "6g", 0.6064, 0, 0.25]]}}, "values": {"volume_Å3_per_atom": 23.41, "density_g_per_cm3": 9.69, "formation_energy_eV_per_atom": -0.753, "band_gap_eV": 0.0, "magnetic_order": "none"}, "notes_on_the_results": {"notes": ["Relaxed Lu₅Ge₃: space group P6_3/mcm, 16 atoms in the primitive cell, 23.41 Å³ per atom, 9.69 g/cm³", "Neighbours: Lu1 has 6 Ge at 3.00 Å and 8 Lu (2 at 3.12 and 6 at 3.59 Å). Lu2 has 5 Ge (2 at 2.87, 1 at 3.04 and 2 at 3.37 Å) and 10 Lu (2 at 3.48, 4 at 3.59 and 4 at 3.71 Å). Ge has 9 Lu at 2.87 to 3.37 Å. The shortest Ge–Ge distance is 3.58 Å.", "Formation energy: −0.753 eV per atom, from hcp Lu (space group P6_3/mmc, ferromagnetic in LAK, unlike the real metal) and Ge (space group Fd-3m).", "Magnetism: no moments. No lower state came from starting with parallel spins.", "Band gap (LAK): none, so it is a metal. The density of states at the Fermi level, averaged over about 0.1 eV, is 0.46 per eV per atom."]}, "run_times": {"this_calculation": ["VASP, LAK single point, 2 runs (16 atoms, light settings): 13 min (80 k-points) and 17 min (3×3×3 k-mesh, spin-polarised) on 4 vCPUs (AMD EPYC).", "VASP, LAK single point, 2 runs (16 atoms): 12 min (175 k-points) and 12 min (80 k-points, spin-polarised, light settings) on 16 vCPUs (AMD EPYC).", "The learned potential PET-OMat, finite-difference Hessian to precondition DFT's relaxation (16 atoms): 10 s on 4 vCPUs (Intel Xeon).", "VASP, LAK relaxation (16 atoms, 80 k-points, 4 steps): 16 min on 16 vCPUs (Intel Xeon).", "VASP, LAK single point with band energies (16 atoms, 175 k-points, bands at 64 k-points): 17 min on 16 vCPUs (Intel Xeon).", "Together these used 17 vCPU-hours."]}}